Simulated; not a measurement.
{"material": "amorphous Hf₀.₇Mg₀.₃O₁.₂₄N₀.₃₁ on SiGe", "family": "amorphous insulators on silicon, germanium and other cubic channels", "design": {"channel": "SiGe", "host": "Hf", "guest": "Mg", "share": 0.3, "nitrogen": 0.2}, "what": "one periodic stack of amorphous Hf₀.₇Mg₀.₃O₁.₂₄N₀.₃₁ and SiGe(001), with two interfaces", "formula": "Hf35Mg15Ge44N18O74Si44", "method": "A stack is periodic, with two abrupt interfaces on SiGe(001), and has no native oxide, interlayer, hydrogen or fixed charge. The insulator has just enough extra anions to take the electrons of the faces' cut bonds. The channel is an unstrained, ordered cell of eight atoms, and not a random alloy. The insulator was melted and quenched between the faces by the learned potential PET-MAD, with every mass set to 25 u, under restraints that keep the channel whole, its back bonds free of anions, the anions apart and the film unpolarised. Then r²SCAN relaxed it for up to about eight steps at one k-point, with the channel's inner planes held, and lined up the two sides by the potentials at their atoms. The insulator's edges are medians over 6 cells of the glass alone, which PET-MAD quenched and r²SCAN relaxed. They are from PBE0 with 1/ε∞ of exact exchange, in one snapshot of PET-MAD's zero-point and 300 K vibrations. The channel's edges are HSE06's at r²SCAN's lattice, with the valence edge raised as spin–orbit coupling raises r²SCAN's. The code is our DFT code, but for the channel's lattice and spin–orbit shift and the glass's ε∞, which are VASP's.", "check_against_measurements": {"summary": "This method failed its check, against internal photoemission from one group on 12 channels and photoemission from seven groups on silicon. Between channels, a change in the insulator's conduction edge over the channel's valence edge was 0.68 eV off (root mean square), where 0.5 was allowed and predicting no change gives 0.70. A change of insulator was 0.69 eV off for electrons, against 0.64, and 0.87 for holes, against 0.92. Without silica, both were about twice as far off as predicting no change. Against internal photoemission, the conduction edges of insulators other than silica lay 0.5 eV too low on silicon, on average, and 0.5 eV too high on germanium. Barriers for holes were 0.7 eV too high on average, and Al₂O₃'s and HfO₂'s on silicon 0.9 to 2.3 eV too high. Nine of the alloy channels weren't compared, SiGe among them. The channel's gap, which the barrier for electrons subtracts, is unchecked, as are the density, the permittivity and the bonds.", "properties": {}}, "caveats": ["The potential feels no long-range field, and it sets where the ions near the interface end up, and so the interface's dipole. Melting eight pairs again in r²SCAN moved their mean barriers by up to 0.7 eV, and the standard errors leave that out.", "A stack has a gap if r²SCAN gives it over 0.3 eV at its one k-point. The others are averaged in, and the mean is unsound if they are the majority.", "By our own rule, a cell is partly crystallised if its cations' strongest Bragg peak is over half a perfect crystal's. Glassy ones have 0.15 to 0.4 of it, and some lie between.", "The hybrid's gaps of these glasses can miss those of real films by about 2 eV either way. Silica's is 9.9 eV against a measured 8.9 (Afanas'ev and Stesmans, 2000)."], "this_stack": {"electron_barrier_ev": 1.605, "hole_barrier_ev": 2.285, "r2scan_gap_at_one_k_point_ev": 0.709}, "mean_of_all_stacks": {"electron_barrier_ev": 1.957, "hole_barrier_ev": 1.932, "percent_with_a_gap": 70.0}, "partly_crystallised": false, "strongest_bragg_peak_of_the_cations": 0.224, "mean_atom_of_the_channel_faces": {"bonds_to_insulator_anions": 1.938, "bonds_to_insulator_cations": 0.188, "bonds_along_the_face": 0.0, "share_with_under_four_bonds": 0.062}, "largest_force_left_ev_angstrom": 0.248, "quench_ps": 13.8, "structure_from_learned_potential": {"lattice_angstrom": [[11.106, 0.0, 0.0], [0.0, 11.106, 0.0], [0.0, 0.0, 30.455]], "sites_fractional": [["Si", 0.0112, 0.0185, 0.4581], ["Ge", 0.2261, 0.2236, 0.4698], ["Si", 0.9639, 0.4597, 0.4633], ["Ge", 0.2474, 0.7997, 0.4661], ["Si", 0.4796, 0.9649, 0.4587], ["Ge", 0.7731, 0.2601, 0.4499], ["Si", 0.5103, 0.5177, 0.4513], ["Ge", 0.7196, 0.7321, 0.448], ["Si", 0.1107, 0.3619, 0.4171], ["Ge", 0.3773, 0.123, 0.4177], ["Si", 0.1138, 0.8811, 0.4117], ["Ge", 0.3599, 0.6346, 0.4152], ["Si", 0.6173, 0.3718, 0.4094], ["Ge", 0.8848, 0.1201, 0.4067], ["Si", 0.6025, 0.8698, 0.4052], ["Ge", 0.8812, 0.613, 0.4133], ["Si", 0.0056, 0.2486, 0.3638], ["Ge", 0.2473, 0.0036, 0.3672], ["Si", 0.0005, 0.7464, 0.3669], ["Ge", 0.2388, 0.4957, 0.3697], ["Si", 0.4966, 0.2443, 0.3664], ["Ge", 0.7427, 0.9964, 0.365], ["Si", 0.4889, 0.7396, 0.3631], ["Ge", 0.746, 0.4982, 0.3651], ["Si", 0.1223, 0.125, 0.3191], ["Ge", 0.3778, 0.375, 0.3191], ["Si", 0.1223, 0.625, 0.3191], ["Ge", 0.3778, 0.875, 0.3191], ["Si", 0.6223, 0.125, 0.3191], ["Ge", 0.8778, 0.375, 0.3191], ["Si", 0.6223, 0.625, 0.3191], ["Ge", 0.8778, 0.875, 0.3191], ["Si", 0.0027, 0.0, 0.2735], ["Ge", 0.2472, 0.25, 0.2735], ["Si", 0.0027, 0.5, 0.2735], ["Ge", 0.2472, 0.75, 0.2735], ["Si", 0.5027, 0.0, 0.2735], ["Ge", 0.7472, 0.25, 0.2735], ["Si", 0.5027, 0.5, 0.2735], ["Ge", 0.7472, 0.75, 0.2735], ["Si", 0.1223, 0.375, 0.2279], ["Ge", 0.3778, 0.125, 0.2279], ["Si", 0.1223, 0.875, 0.2279], ["Ge", 0.3778, 0.625, 0.2279], ["Si", 0.6223, 0.375, 0.2279], ["Ge", 0.8778, 0.125, 0.2279], ["Si", 0.6223, 0.875, 0.2279], ["Ge", 0.8778, 0.625, 0.2279], ["Si", 0.0027, 0.25, 0.1823], ["Ge", 0.2472, 0.0, 0.1823], ["Si", 0.0027, 0.75, 0.1823], ["Ge", 0.2472, 0.5, 0.1823], ["Si", 0.5027, 0.25, 0.1823], ["Ge", 0.7472, 0.0, 0.1823], ["Si", 0.5027, 0.75, 0.1823], ["Ge", 0.7472, 0.5, 0.1823], ["Si", 0.1223, 0.125, 0.1368], ["Ge", 0.3778, 0.375, 0.1368], ["Si", 0.1223, 0.625, 0.1368], ["Ge", 0.3778, 0.875, 0.1368], ["Si", 0.6223, 0.125, 0.1368], ["Ge", 0.8778, 0.375, 0.1368], ["Si", 0.6223, 0.625, 0.1368], ["Ge", 0.8778, 0.875, 0.1368], ["Si", 0.0093, 0.9915, 0.0922], ["Ge", 0.2554, 0.2427, 0.0892], ["Si", 0.008, 0.4966, 0.0873], ["Ge", 0.2578, 0.7366, 0.091], ["Si", 0.5073, 0.9953, 0.0922], ["Ge", 0.7584, 0.241, 0.0912], ["Si", 0.5049, 0.4993, 0.0888], ["Ge", 0.7557, 0.7421, 0.0911], ["Si", 0.1286, 0.3629, 0.0419], ["Ge", 0.402, 0.1233, 0.0428], ["Si", 0.1321, 0.8618, 0.049], ["Ge", 0.385, 0.6249, 0.0382], ["Si", 0.633, 0.3663, 0.0472], ["Ge", 0.8868, 0.1109, 0.0455], ["Si", 0.6304, 0.8711, 0.0492], ["Ge", 0.8889, 0.63, 0.0406], ["Si", 0.032, 0.21, 0.9982], ["Ge", 0.2491, 0.0012, 0.0058], ["Si", 0.018, 0.7592, 0.9952], ["Ge", 0.2832, 0.4561, 0.994], ["Si", 0.5181, 0.2624, 0.9942], ["Ge", 0.6998, 0.0367, 0.0062], ["Si", 0.5371, 0.7442, 0.9981], ["Ge", 0.7323, 0.513, 0.0004], ["Hf", 0.0119, 0.2502, 0.7589], ["N", 0.3671, 0.8065, 0.7059], ["O", 0.7511, 0.6906, 0.9112], ["O", 0.2863, 0.5762, 0.6529], ["Mg", 0.1936, 0.4638, 0.6147], ["Hf", 0.1512, 0.6199, 0.5397], ["N", 0.6046, 0.6081, 0.9877], ["O", 0.0843, 0.3197, 0.617], ["Hf", 0.0695, 0.9133, 0.743], ["N", 0.5292, 0.732, 0.8683], ["Hf", 0.8171, 0.4891, 0.7896], ["O", 0.6088, 0.2041, 0.833], ["Hf", 0.143, 0.5863, 0.9065], ["O", 0.3879, 0.3483, 0.822], ["O", 0.9681, 0.84, 0.5934], ["O", 0.8666, 0.3958, 0.8468], ["O", 0.3182, 0.7816, 0.8327], ["O", 0.0526, 0.0613, 0.8906], ["O", 0.9342, 0.9696, 0.502], ["O", 0.5822, 0.0009, 0.4943], ["Hf", 0.6768, 0.5283, 0.6283], ["Mg", 0.0896, 0.6117, 0.7969], ["Hf", 0.5569, 0.8123, 0.7084], ["Hf", 0.5788, 0.6134, 0.9189], ["O", 0.7211, 0.8474, 0.8278], ["O", 0.32, 0.0932, 0.6754], ["O", 0.4655, 0.4941, 0.891], ["N", 0.376, 0.8854, 0.4861], ["O", 0.7342, 0.4904, 0.5649], ["O", 0.5403, 0.648, 0.6675], ["O", 0.2749, 0.9996, 0.8653], ["O", 0.5618, 0.9879, 0.8708], ["O", 0.6033, 0.421, 0.6808], ["N", 0.2124, 0.5177, 0.8379], ["O", 0.8043, 0.383, 0.6415], ["Hf", 0.0591, 0.9446, 0.5584], ["O", 0.0763, 0.6609, 0.9634], ["O", 0.1913, 0.2274, 0.7772], ["Hf", 0.237, 0.1067, 0.9181], ["N", 0.2626, 0.2628, 0.5271], ["Mg", 0.3267, 0.8859, 0.5505], ["N", 0.9103, 0.6526, 0.7832], ["O", 0.0582, 0.4278, 0.765], ["N", 0.2237, 0.004, 0.5885], ["O", 0.7764, 0.2006, 0.5896], ["O", 0.753, 0.1634, 0.4997], ["Hf", 0.6162, 0.7054, 0.8077], ["O", 0.3042, 0.9524, 0.9508], ["N", 0.3095, 0.5499, 0.5626], ["O", 0.563, 0.3024, 0.5412], ["O", 0.7201, 0.5703, 0.838], ["Hf", 0.3751, 0.6068, 0.8478], ["O", 0.0704, 0.5856, 0.5943], ["O", 0.9914, 0.0804, 0.7361], ["N", 0.6685, 0.6874, 0.7405], ["O", 0.0302, 0.6382, 0.6868], ["O", 0.7804, 0.0745, 0.7925], ["Hf", 0.1941, 0.1911, 0.5844], ["O", 0.956, 0.2945, 0.6944], ["O", 0.7411, 0.7923, 0.5036], ["O", 0.838, 0.3034, 0.7683], ["N", 0.9427, 0.2227, 0.9526], ["Hf", 0.4201, 0.6377, 0.6121], ["O", 0.1412, 0.8663, 0.6806], ["N", 0.8501, 0.3748, 0.4852], ["O", 0.3724, 0.8125, 0.6075], ["Mg", 0.541, 0.5375, 0.729], ["O", 0.8374, 0.5036, 0.72], ["Mg", 0.3227, 0.1387, 0.7371], ["Hf", 0.678, 0.8634, 0.8983], ["Hf", 0.9964, 0.2754, 0.8867], ["O", 0.5084, 0.8529, 0.7816], ["O", 0.5387, 0.1829, 0.6351], ["Hf", 0.9274, 0.2315, 0.6286], ["O", 0.9906, 0.6585, 0.8707], ["O", 0.6166, 0.6108, 0.4719], ["O", 0.5976, 0.6759, 0.5858], ["Hf", 0.4018, 0.3851, 0.5493], ["Mg", 0.9088, 0.7901, 0.8351], ["N", 0.1667, 0.8, 0.5225], ["Hf", 0.6798, 0.0786, 0.6325], ["Mg", 0.5442, 0.157, 0.8931], ["N", 0.398, 0.328, 0.7278], ["O", 0.7367, 0.9873, 0.9491], ["O", 0.0195, 0.934, 0.8106], ["O", 0.0496, 0.5297, 0.4978], ["Mg", 0.7798, 0.2374, 0.826], ["O", 0.855, 0.076, 0.6571], ["O", 0.8281, 0.1736, 0.8845], ["Mg", 0.8962, 0.0364, 0.8405], ["Hf", 0.8096, 0.0362, 0.7248], ["Hf", 0.9216, 0.0207, 0.9358], ["O", 0.3172, 0.3137, 0.6127], ["O", 0.384, 0.1994, 0.9118], ["Hf", 0.2136, 0.6815, 0.6996], ["Hf", 0.4505, 0.3173, 0.6599], ["Hf", 0.8455, 0.6921, 0.7221], ["O", 0.8946, 0.8692, 0.7204], ["O", 0.6969, 0.1714, 0.7019], ["Hf", 0.1525, 0.0719, 0.8244], ["N", 0.1434, 0.1125, 0.9804], ["O", 0.2348, 0.4488, 0.9382], ["Hf", 0.7331, 0.3178, 0.5423], ["Hf", 0.8564, 0.5461, 0.8902], ["O", 0.4691, 0.5965, 0.789], ["O", 0.7521, 0.459, 0.9406], ["O", 0.6228, 0.9132, 0.6566], ["Mg", 0.6965, 0.8035, 0.6139], ["O", 0.71, 0.9601, 0.5795], ["O", 0.9655, 0.8777, 0.971], ["N", 0.2267, 0.996, 0.7678], ["O", 0.439, 0.453, 0.4901], ["Hf", 0.6071, 0.0095, 0.8025], ["O", 0.7942, 0.6712, 0.6452], ["O", 0.6606, 0.9482, 0.7389], ["O", 0.117, 0.0983, 0.4818], ["O", 0.6001, 0.2327, 0.9506], ["N", 0.5273, 0.7989, 0.9459], ["O", 0.2432, 0.548, 0.7403], ["Hf", 0.2533, 0.4075, 0.7804], ["Hf", 0.7548, 0.3413, 0.7062], ["O", 0.6458, 0.4101, 0.7646], ["Mg", 0.0057, 0.4699, 0.7031], ["O", 0.4765, 0.1088, 0.772], ["Hf", 0.7443, 0.9806, 0.5174], ["Hf", 0.3786, 0.839, 0.8983], ["O", 0.5004, 0.456, 0.61], ["Hf", 0.3269, 0.8467, 0.7734], ["O", 0.1752, 0.2453, 0.8755], ["Mg", 0.3316, 0.3592, 0.8885], ["Mg", 0.9688, 0.6928, 0.6273], ["Mg", 0.678, 0.6337, 0.5321], ["Hf", 0.5117, 0.2878, 0.7826], ["O", 0.1586, 0.7567, 0.7616], ["O", 0.409, 0.3562, 0.9851], ["O", 0.861, 0.9141, 0.8853], ["N", 0.2933, 0.6878, 0.9081], ["O", 0.0172, 0.1228, 0.5809], ["O", 0.0014, 0.4467, 0.9106], ["Hf", 0.2867, 0.9366, 0.651], ["O", 0.9916, 0.1851, 0.8217], ["Mg", 0.7675, 0.2741, 0.9391]]}, "structure_after_r2scan": {"lattice_angstrom": [[11.106, 0.0, 0.0], [0.0, 11.106, 0.0], [0.0, 0.0, 30.455]], "sites_fractional": [["Si", 0.0121, 0.0278, 0.4562], ["Ge", 0.226, 0.233, 0.4701], ["Si", 0.9662, 0.472, 0.4619], ["Ge", 0.2499, 0.8122, 0.4653], ["Si", 0.4812, 0.9739, 0.4562], ["Ge", 0.7752, 0.2717, 0.4499], ["Si", 0.5083, 0.5248, 0.4504], ["Ge", 0.7174, 0.7394, 0.4474], ["Si", 0.1115, 0.3675, 0.4173], ["Ge", 0.377, 0.1324, 0.4181], ["Si", 0.1141, 0.8867, 0.4111], ["Ge", 0.3593, 0.642, 0.4148], ["Si", 0.6167, 0.3767, 0.41], ["Ge", 0.8822, 0.1288, 0.4066], ["Si", 0.6017, 0.8737, 0.4042], ["Ge", 0.8798, 0.6223, 0.4131], ["Si", 0.008, 0.2521, 0.3635], ["Ge", 0.2499, 0.0075, 0.3671], ["Si", 0.0019, 0.7501, 0.3662], ["Ge", 0.2412, 0.4981, 0.3693], ["Si", 0.4985, 0.2482, 0.3661], ["Ge", 0.7444, 0.998, 0.3647], ["Si", 0.4898, 0.7416, 0.3623], ["Ge", 0.7475, 0.5003, 0.3652], ["Si", 0.1223, 0.125, 0.3191], ["Ge", 0.3778, 0.375, 0.3191], ["Si", 0.1223, 0.625, 0.3191], ["Ge", 0.3778, 0.875, 0.3191], ["Si", 0.6223, 0.125, 0.3191], ["Ge", 0.8778, 0.375, 0.3191], ["Si", 0.6223, 0.625, 0.3191], ["Ge", 0.8778, 0.875, 0.3191], ["Si", 0.0027, 0.0, 0.2735], ["Ge", 0.2472, 0.25, 0.2735], ["Si", 0.0027, 0.5, 0.2735], ["Ge", 0.2472, 0.75, 0.2735], ["Si", 0.5027, 0.0, 0.2735], ["Ge", 0.7472, 0.25, 0.2735], ["Si", 0.5027, 0.5, 0.2735], ["Ge", 0.7472, 0.75, 0.2735], ["Si", 0.1223, 0.375, 0.2279], ["Ge", 0.3778, 0.125, 0.2279], ["Si", 0.1223, 0.875, 0.2279], ["Ge", 0.3778, 0.625, 0.2279], ["Si", 0.6223, 0.375, 0.2279], ["Ge", 0.8778, 0.125, 0.2279], ["Si", 0.6223, 0.875, 0.2279], ["Ge", 0.8778, 0.625, 0.2279], ["Si", 0.0027, 0.25, 0.1823], ["Ge", 0.2472, 0.0, 0.1823], ["Si", 0.0027, 0.75, 0.1823], ["Ge", 0.2472, 0.5, 0.1823], ["Si", 0.5027, 0.25, 0.1823], ["Ge", 0.7472, 0.0, 0.1823], ["Si", 0.5027, 0.75, 0.1823], ["Ge", 0.7472, 0.5, 0.1823], ["Si", 0.1223, 0.125, 0.1368], ["Ge", 0.3778, 0.375, 0.1368], ["Si", 0.1223, 0.625, 0.1368], ["Ge", 0.3778, 0.875, 0.1368], ["Si", 0.6223, 0.125, 0.1368], ["Ge", 0.8778, 0.375, 0.1368], ["Si", 0.6223, 0.625, 0.1368], ["Ge", 0.8778, 0.875, 0.1368], ["Si", 0.0066, 0.9952, 0.0926], ["Ge", 0.2534, 0.2454, 0.0888], ["Si", 0.0045, 0.5003, 0.0871], ["Ge", 0.252, 0.7425, 0.0911], ["Si", 0.5024, 0.0029, 0.0914], ["Ge", 0.7501, 0.2472, 0.0914], ["Si", 0.5005, 0.5047, 0.0888], ["Ge", 0.7549, 0.7419, 0.0918], ["Si", 0.1264, 0.3683, 0.0415], ["Ge", 0.3951, 0.1277, 0.0403], ["Si", 0.1282, 0.8686, 0.0484], ["Ge", 0.3784, 0.6329, 0.0383], ["Si", 0.6283, 0.3746, 0.0467], ["Ge", 0.8907, 0.1253, 0.0471], ["Si", 0.6192, 0.865, 0.0509], ["Ge", 0.8845, 0.6331, 0.0389], ["Si", 0.0295, 0.2199, 0.9968], ["Ge", 0.2406, 0.0074, 0.0038], ["Si", 0.008, 0.7722, 0.9963], ["Ge", 0.2778, 0.4672, 0.9943], ["Si", 0.5094, 0.2741, 0.9951], ["Ge", 0.7519, 0.987, 0.01], ["Si", 0.5275, 0.7486, 0.9969], ["Ge", 0.7237, 0.5208, 0.9992], ["Hf", 0.0102, 0.2676, 0.758], ["N", 0.3674, 0.8267, 0.7042], ["O", 0.7458, 0.7054, 0.9114], ["O", 0.2912, 0.5909, 0.6523], ["Mg", 0.1956, 0.4817, 0.6137], ["Hf", 0.1525, 0.635, 0.5383], ["N", 0.5971, 0.6153, 0.986], ["O", 0.0847, 0.3384, 0.6203], ["Hf", 0.0689, 0.9307, 0.7399], ["N", 0.5267, 0.75, 0.868], ["Hf", 0.8115, 0.5073, 0.7895], ["O", 0.6059, 0.2245, 0.8332], ["Hf", 0.1352, 0.6028, 0.9059], ["O", 0.3829, 0.3644, 0.8208], ["O", 0.9645, 0.8602, 0.5914], ["O", 0.8659, 0.4138, 0.8459], ["O", 0.3169, 0.7975, 0.8316], ["O", 0.0528, 0.0721, 0.8883], ["O", 0.9349, 0.9802, 0.5002], ["O", 0.5864, 0.0141, 0.4901], ["Hf", 0.6803, 0.5467, 0.6282], ["Mg", 0.0944, 0.6228, 0.789], ["Hf", 0.5581, 0.8277, 0.7068], ["Hf", 0.574, 0.6266, 0.9171], ["O", 0.7198, 0.8627, 0.8275], ["O", 0.3069, 0.1142, 0.6722], ["O", 0.4597, 0.5087, 0.8894], ["N", 0.3792, 0.8957, 0.485], ["O", 0.7382, 0.5078, 0.5649], ["O", 0.5402, 0.6648, 0.6669], ["O", 0.2755, 0.0203, 0.8628], ["O", 0.5654, 0.007, 0.8702], ["O", 0.6026, 0.4391, 0.6801], ["N", 0.2053, 0.5333, 0.8362], ["O", 0.8084, 0.407, 0.6423], ["Hf", 0.0589, 0.9622, 0.5566], ["O", 0.0714, 0.6826, 0.9626], ["O", 0.1888, 0.2415, 0.7768], ["Hf", 0.2352, 0.1216, 0.9161], ["N", 0.2618, 0.273, 0.5279], ["Mg", 0.3255, 0.9009, 0.549], ["N", 0.9119, 0.6661, 0.7832], ["O", 0.0677, 0.4411, 0.7557], ["N", 0.2231, 0.0185, 0.5871], ["O", 0.7738, 0.2249, 0.5907], ["O", 0.7564, 0.1772, 0.5004], ["Hf", 0.6123, 0.7225, 0.8074], ["O", 0.2975, 0.9644, 0.9489], ["N", 0.3121, 0.5671, 0.5614], ["O", 0.5657, 0.3247, 0.5384], ["O", 0.7148, 0.5867, 0.8382], ["Hf", 0.367, 0.6206, 0.8463], ["O", 0.0741, 0.6071, 0.5937], ["O", 0.9897, 0.097, 0.7355], ["N", 0.6691, 0.7019, 0.7405], ["O", 0.0318, 0.6515, 0.6859], ["O", 0.7771, 0.0933, 0.7911], ["Hf", 0.1963, 0.2054, 0.5867], ["O", 0.9468, 0.3026, 0.6941], ["O", 0.7411, 0.8034, 0.5023], ["O", 0.8376, 0.3238, 0.7685], ["N", 0.9385, 0.2349, 0.952], ["Hf", 0.4232, 0.6548, 0.6104], ["O", 0.1394, 0.8805, 0.6776], ["N", 0.851, 0.3894, 0.4838], ["O", 0.3741, 0.8291, 0.606], ["Mg", 0.5399, 0.5556, 0.7288], ["O", 0.8367, 0.5193, 0.7197], ["Mg", 0.3207, 0.1555, 0.735], ["Hf", 0.6745, 0.8774, 0.8977], ["Hf", 0.9915, 0.2949, 0.8862], ["O", 0.5071, 0.8697, 0.7808], ["O", 0.5352, 0.2018, 0.6349], ["Hf", 0.9265, 0.2466, 0.6284], ["O", 0.9811, 0.6771, 0.874], ["O", 0.6154, 0.6166, 0.4719], ["O", 0.6012, 0.6947, 0.5856], ["Hf", 0.4015, 0.3999, 0.5481], ["Mg", 0.9104, 0.8042, 0.8345], ["N", 0.1668, 0.8146, 0.5215], ["Hf", 0.6779, 0.0979, 0.6312], ["Mg", 0.5403, 0.1727, 0.8929], ["N", 0.394, 0.346, 0.7273], ["O", 0.7355, 0.0032, 0.9521], ["O", 0.0169, 0.9499, 0.8084], ["O", 0.0523, 0.541, 0.4968], ["Mg", 0.7778, 0.2545, 0.8254], ["O", 0.8528, 0.0895, 0.6555], ["O", 0.8259, 0.1876, 0.8839], ["Mg", 0.8928, 0.0521, 0.8391], ["Hf", 0.8085, 0.0509, 0.7233], ["Hf", 0.9281, 0.0372, 0.9338], ["O", 0.3181, 0.3347, 0.6116], ["O", 0.3811, 0.2165, 0.9114], ["Hf", 0.2151, 0.6974, 0.6974], ["Hf", 0.4507, 0.3397, 0.6589], ["Hf", 0.846, 0.7065, 0.7218], ["O", 0.8945, 0.884, 0.7189], ["O", 0.6965, 0.1874, 0.6998], ["Hf", 0.1493, 0.0858, 0.8219], ["N", 0.1302, 0.114, 0.9778], ["O", 0.2294, 0.4668, 0.9386], ["Hf", 0.7354, 0.3371, 0.541], ["Hf", 0.8506, 0.5617, 0.8905], ["O", 0.4673, 0.6135, 0.7886], ["O", 0.7458, 0.4683, 0.9396], ["O", 0.6253, 0.9305, 0.6555], ["Mg", 0.7026, 0.8239, 0.6122], ["O", 0.7086, 0.9815, 0.5772], ["O", 0.9437, 0.8915, 0.9747], ["N", 0.2254, 0.0119, 0.7656], ["O", 0.4289, 0.4618, 0.4876], ["Hf", 0.6057, 0.0252, 0.8015], ["O", 0.7969, 0.6907, 0.6451], ["O", 0.6606, 0.9635, 0.7382], ["O", 0.119, 0.105, 0.4806], ["O", 0.5972, 0.2341, 0.9541], ["N", 0.5221, 0.8108, 0.9458], ["O", 0.2491, 0.5746, 0.7415], ["Hf", 0.2553, 0.4214, 0.776], ["Hf", 0.7522, 0.3573, 0.7063], ["O", 0.642, 0.4259, 0.7635], ["Mg", 0.9971, 0.4789, 0.6951], ["O", 0.4766, 0.1259, 0.7705], ["Hf", 0.745, 0.994, 0.5153], ["Hf", 0.373, 0.8519, 0.8975], ["O", 0.5035, 0.4743, 0.6083], ["Hf", 0.325, 0.8628, 0.7722], ["O", 0.1692, 0.2652, 0.8783], ["Mg", 0.3254, 0.3762, 0.8881], ["Mg", 0.9722, 0.7152, 0.6269], ["Mg", 0.6778, 0.6482, 0.5317], ["Hf", 0.5095, 0.304, 0.7829], ["O", 0.1573, 0.7764, 0.759], ["O", 0.4047, 0.3698, 0.9837], ["O", 0.8574, 0.932, 0.8855], ["N", 0.2874, 0.7019, 0.9064], ["O", 0.0193, 0.1418, 0.5805], ["O", 0.9955, 0.4626, 0.9117], ["Hf", 0.2862, 0.9527, 0.6496], ["O", 0.9901, 0.203, 0.8212], ["Mg", 0.7625, 0.2828, 0.9398]]}, "definitions": "The barrier for holes is the channel's valence edge less the insulator's, and that for electrons is the insulator's conduction edge less the channel's. By our own rule, the glass's valence edge passes over one filled level for every 20 anions, which in oxides usually puts it 0.2 to 0.7 eV under the highest, and with nitrogen can put it further. Its conduction edge passes over up to as many empty levels that are spread over fewer than ten atoms.", "run_times": ["r²SCAN and HSE06 on the channel's crystal in our DFT code (8 atoms): 40 s on 16 vCPUs (AMD EPYC).", "melt, quench and vibrations of the glass with PET-MAD, 6 runs (109 atoms): 2,647 to 2,708 s each on 4 vCPUs (AMD EPYC).", "r²SCAN relaxation of the glass in our DFT code, 6 runs (109 atoms): 307 to 962 s each on 16 vCPUs (AMD EPYC, Intel Xeon).", "levels of the glass in our DFT code, once with HSE06 and twice with dielectric-dependent PBE0, 6 runs (109 atoms): 606 to 1,648 s each on 16 vCPUs (AMD EPYC, Intel Xeon).", "melt and quench of the insulator on the channel with PET-MAD, 10 runs (230 atoms): 493 to 1,483 s each on 16 vCPUs (AMD EPYC, Intel Xeon).", "r²SCAN relaxation of the stack in our DFT code, 10 runs (230 atoms): 361 to 1,112 s each on 16 vCPUs (AMD EPYC, Intel Xeon)."]}